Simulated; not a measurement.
{"formula": "CaAl4O7", "space_group": "C2/c", "property": "relaxed structure and ground state", "method": {"name": "HSEsol", "program": "dft", "in_general": "The crystal is relaxed with density functional theory in a plane-wave PAW code, using HSEsol, a hybrid of PBEsol with a quarter of exact exchange at short range, with spin. DFT starts from a learned potential's guess (PET-MAD or PET-OMat) where that lies near the starting structure, and from the starting structure too where the guess goes far. A few collinear magnetic orders are tried wherever a moment survives, and the relaxation keeps the starting symmetry unless such an order lowers it. All this is at 0 K, for perfectly ordered crystals, without zero-point energy, spin–orbit coupling, a Hubbard U or long-range dispersion forces. Here r²SCAN relaxes each crystal first and searches its magnetic orders. HSEsol then relaxes it again on a coarser k-mesh, and its energy is corrected to the usual mesh by the change that r²SCAN shows between the two. In HSE06, where we tested it, that leaves an error of about 2 meV per atom in an insulator, and up to 20 in a metal. Where both functionals give a crystal no moments and a gap of over 0.15 eV, and r²SCAN shows that the coarser mesh displaces its structure, that is corrected in the same way.", "caveats": ["HSEsol keeps HSE06's screening length, which HSE06's authors chose partly by its agreement with 13 solids' measured band gaps, and this crystal may have been among them."]}, "values": {"volume_Å3_per_atom": 12.2, "density_g_per_cm3": 2.95, "formation_energy_eV_per_atom": -3.233, "band_gap_eV": 5.86, "least_direct_gap_eV": 5.86, "magnetic_order": "none"}, "structure": {"cell": {"a": 12.8, "b": 8.844, "c": 5.409, "beta": 106.92}, "sites": [["Ca", "4e", 0, 0.1913, 0.25], ["Al", "8f", 0.1195, 0.4408, 0.7379], ["Al", "8f", 0.1633, 0.0863, 0.8049], ["O", "4e", 0, 0.4667, 0.25], ["O", "8f", 0.1148, 0.053, 0.069], ["O", "8f", 0.1181, 0.2545, 0.6474], ["O", "8f", 0.1928, 0.4439, 0.0767]], "relaxed_in": "HSEsol", "starting_structure": "a measured one from the Crystallography Open Database", "before_relaxation": {"space_group": "C2/c", "cell": {"a": 12.886, "b": 8.883, "c": 5.442, "beta": 106.9}, "sites": [["Ca", "4e", 0, 0.1894, 0.25], ["Al", "8f", 0.1212, 0.4414, 0.7419], ["Al", "8f", 0.163, 0.0854, 0.8076], ["O", "4e", 0, 0.4714, 0.25], ["O", "8f", 0.1155, 0.0514, 0.0653], ["O", "8f", 0.1183, 0.2535, 0.6483], ["O", "8f", 0.1952, 0.443, 0.0829]]}}, "measured": ["Measured at 295 K: a = 12.886 Å, b = 8.883 Å, c = 5.442 Å and β = 106.90° (Personal communication to COD, 2012; COD 3500014). The relaxed volume is 1.7% smaller. In the measured cell, the relaxed fractional coordinates put every atom within 0.05 Å of its measured place."], "notes_on_the_results": {"notes": ["Relaxed CaAl₄O₇: space group C2/c, 24 atoms in the primitive cell, 12.20 Å³ per atom, 2.95 g/cm³", "Neighbours: Ca has 7 O (5 at 2.31 to 2.44 and 2 at 2.89 Å). Al1 and Al2 have 4 O at 1.72 to 1.80 Å [AlO₄ tetrahedron, angles 99 to 121°]. O1 and O3 have 2 Al at 1.72 to 1.75 Å (124 to 135° apart) and 1 Ca at 2.31 to 2.44 Å. O2 has 2 Al at 1.74 and 1.75 Å (126° apart) and 2 Ca at 2.33 and 2.89 Å. O4 has 3 Al (1 at 1.78, 1 at 1.79 and 1 at 1.80 Å). The shortest Al–Al distance is 2.90 Å and Ca–Al 3.18 Å.", "Formation energy: −3.233 eV per atom, from fcc Ca (space group Fm-3m), fcc Al (space group Fm-3m) and O₂ molecules.", "Magnetism: no moments.", "r²SCAN had relaxed the crystal to 12.42 Å³ per atom.", "Band gap (HSEsol): 5.86 eV, direct, at Γ. On this structure r²SCAN's gap is 4.93 eV, and direct."]}, "run_times": {"this_calculation": ["r²SCAN single point, 2 runs (24 atoms): 5 s (12 k-points) and 15 s (36 k-points, spin-polarised) on 4 vCPUs (AMD EPYC).", "r²SCAN single point, 2 runs (24 atoms, 135 k-points): 7 to 9 s each on 16 vCPUs (AMD EPYC).", "r²SCAN relaxation (24 atoms, 36 k-points, 6 steps): 7 s on 16 vCPUs (AMD EPYC).", "HSEsol relaxation (24 atoms, 12 k-points, 8 steps): 1.9 min on 16 vCPUs (AMD EPYC).", "r²SCAN single point with band energies (24 atoms, 36 k-points, bands at 78 k-points): 6 s on 16 vCPUs (AMD EPYC).", "r²SCAN single point with band energies (24 atoms, 36 k-points, bands at 5 k-points): 8 s on 4 vCPUs (AMD EPYC).", "HSEsol single point (24 atoms, 30 k-points): 35 s on 16 vCPUs (AMD EPYC).", "Together these used 49 vCPU-minutes."]}}